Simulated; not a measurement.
{"formula": "CsBiCr2O8", "space_group": "C2/m", "property": "refractive index and optical absorption", "method": {"name": "r²SCAN by independent particles, moved to HSE06's gap, without excitons, local fields, phonons or spin–orbit coupling", "program": "dft", "known_error": "In our tests on 54 crystals with direct gaps over 1.2 eV, it missed the refractive index measured below the gap by 3% on average, while Abbe numbers were about a quarter too high, and absorption near the edge was often only half the measured."}, "notes": ["If p, d or f levels of Bi form a band edge, spin–orbit coupling mixes them, which can brighten a weak or forbidden transition, though not one that parity forbids, and can shrink the spread between polarisations.", "The chromate ion also absorbs light below this gap, by an excitation within the ion, so the gap is no edge of absorption. The onsets and the Abbe number are then too high, and the index too low.", "The onsets share the error of HSE06's gap. We have no test on chromates, and in our tests on 35 oxides of other early transition metals with wide gaps, HSE06 lay 1.0 eV above the measured edge of absorption on average.", "Coordinates of k are in the reciprocal axes of the conventional cell.", "The remaining notes are on the crystal's structure and ground state.", "The gap in r²SCAN is typically 20 to 30% too narrow, by our tests.", "With spin–orbit coupling a gap in r²SCAN is usually too narrow, so it needn't be nearer the real one than the gap without."], "caution": "Some of these results are doubtful; see the notes after them.", "values": {"refractive_index_at_long_wavelengths": 2.04, "electronic_permittivity": 4.15, "refractive_index_at_589_nm": 2.16, "refractive_index_at_589_nm_by_polarisation": {"at 44° from a": 2.1, "at 37° from c": 2.14, "along b": 2.23}, "birefringence_at_long_wavelengths": 0.087, "birefringence_at_589_nm": 0.131, "abbe_number": 10, "onset_of_direct_absorption_at_1_per_μm_eV": 3.19, "onset_above_band_gap_eV": 0.4, "onset_of_direct_absorption_at_10_per_μm_eV": 3.37, "direct_absorption_at_589_nm_per_μm": 0, "efficiency_of_an_ideal_solar_cell_0.5_μm_thick_by_direct_absorption_percent": 2.4}, "structure": {"cell": {"a": 9.002, "b": 5.859, "c": 8.824, "beta": 97.38}, "sites": [["Cs", "2a", 0, 0, 0], ["Bi", "2c", 0, 0, 0.5], ["Cr", "4i", 0.3909, 0, 0.7034], ["O", "4i", 0.2581, 0, 0.5562], ["O", "4i", 0.3228, 0, 0.862], ["O", "8j", 0.0049, 0.2671, 0.3059]], "relaxed_in": "r²SCAN", "starting_structure": "a guess, made by putting other elements into another crystal's structure, and relaxing or resizing it with learned potentials"}, "ground_state": {"method": "r²SCAN", "program": "dft", "energy_above_hull_meV_per_atom": 0, "magnetic_order": "none"}, "notes_on_the_results": {"notes": ["Every transition is moved up by 0.89 eV, which makes the least direct gap 3.17 eV, as in HSE06. The band gap in HSE06 is 2.79 eV, and without phonons nothing is absorbed between the two.", "The transition across r²SCAN's least direct gap, at the zone-boundary point k = (0, 0, 0.5), is weak: its Kane energy 2|p|²/m is 0.20 eV, as a mean over polarisations. No transition at that point up to 3.0 eV higher has a mean Kane energy of 1 eV.", "Some polarisation reaches 1 per μm at 3.17 eV, and at 3.44 eV all of them do, a spread of 0.27 eV. The first polarisation lies at 31° from a and the last at 15° from c, 81° apart.", "Up to 10 eV, the mean ε₂, smoothed by 0.1 eV, has 5 peaks, of which the lowest in energy and the most prominent are 4.1 at 3.5 eV, 3.9 at 4.7 eV, 4.3 at 6.6 eV and 5.3 at 7.6 eV.", "Sunlight (AM1.5G) offers 3.2 mA/cm² above the band gap of 2.79 eV, of which a film 500 nm thick on a mirror, with no reflection at its front, absorbs 1.1 by direct transitions. With only the radiative loss of a perfect absorber with that gap, a film's efficiency would be 2.4%. With so indirect a gap a real film also absorbs with a phonon's help, as silicon does, and could be far more efficient.", "Spin–orbit coupling, which is left out, narrows the least direct gap by 0.09 eV, and may move the onsets by as much."]}, "run_times": {"this_property": ["HSE06 single point with band energies (12 atoms, 48 k-points, bands at 3 k-points): 25 s on 16 vCPUs (Intel Xeon).", "r²SCAN single point with independent-particle optics (12 atoms, 72 k-points, 106 bands, k·p interpolation between the k-points): 1.8 min on 4 vCPUs (Intel Xeon).", "r²SCAN single point with independent-particle optics (12 atoms, 72 k-points, 1 k-point for the optics, 30 empty bands): 26 s on 4 vCPUs (Intel Xeon).", "Together these used 15 vCPU-minutes."]}}